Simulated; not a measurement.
{"material": "amorphous SiO₂/largely crystalline HfO₂ with an oxide layer of 50% Ba and 50% In", "family": "dipole layers between amorphous silica and largely crystalline hafnia", "design": {"dopant": "In", "codopant": "Ba", "share": 50}, "added_cations_1e14_per_cm2": {"Ba": 3.63, "In": 3.63}, "method": "Learned potentials made this structure. NEP89 quenched the two films, and PET-MAD relaxed them, and then, with every mass set to 25 u, melted the middle of the stack at 5000 K, held it at 3200 K for 4.5 ps, cooled it to 1400 K in 9 ps and then to 100 K, and relaxed it. r²SCAN at 500 eV (PAW, Γ point, dipole correction) then relaxed it for up to 12 steps, towards 0.12 eV/Å. Atoms tagged 0 stayed where the potentials put them, and those tagged 2 moved as one body. The undoped stacks' and crystalline oxides' values were calculated beforehand in the DFT code, with the same PAW files. A threshold shift is the vacuum step of a blank, which is the same stack with a layer of HfO₂, less this stack's.", "check_against_measurements": "This method missed its check: for six elements, differences between mean shifts were 0.32 V off, where 0.25 was allowed and predicting no change gives 0.44. That supports a large change's direction, and not its size. The other quantities are unchecked. No measured shift was compared for Ba. No measured shift was compared for In.", "limits": "There is no silicon channel, gate metal or fixed charge, and the layer was put at the interface by hand. The potentials have no explicit long-range electrostatics. PET-MAD's energies favour large dipoles more than r²SCAN's do, so it probably exaggerates differences between layers. The slab's free faces can set its gap. The melt's height is fixed by an assumed volume for each oxide, which the added thickness mostly repeats.", "note": "This is one small glass. Its step scatters from glass to glass by 0.6 to 1.2 V, depending on the layer, so only the mean of many is a prediction. A state's shares are as the DFT code divides it among the atoms, and another division would give other shares.", "zero_of_the_shifts": "The blank only adds HfO₂ to HfO₂, which should shift nothing, yet its vacuum step lies 0.26 ± 0.05 V from that of the stack with no layer, for an unknown cause. So the zero of these shifts is unsure by about that much, and those from the blank were mostly more negative than the measured ones.", "threshold_shift_of_all_cells_V": {"mean": -0.942, "standard_error": 0.076, "cells": 127, "mean_from_the_stack_with_no_layer": -0.672}, "r2SCAN": {"vacuum_step_hafnia_less_silica_eV": -1.611, "slab_gap_eV": 2.979, "highest_filled_state_shares": {"O": 0.92, "Si": 0.0, "Hf": 0.05, "In": 0.0, "Ba": 0.03}, "lowest_empty_state_shares": {"O": 0.53, "Si": 0.01, "Hf": 0.08, "In": 0.36, "Ba": 0.02}, "threshold_shift_V": 0.727, "largest_force_left_eV_per_angstrom": 0.078, "dopants": {"Ba": {"effective_coordination_number": 4.55, "oxygen_bond_angstrom": 2.63, "share_of_its_oxygens_on_Si": 0.67, "share_of_its_oxygens_on_Hf": 0.22}, "In": {"effective_coordination_number": 4.73, "oxygen_bond_angstrom": 2.131, "share_of_its_oxygens_on_Si": 0.38, "share_of_its_oxygens_on_Hf": 0.56}}, "Si_O_Si_bridges": 43, "oxygens_on_one_Si": 10, "O_O_bonds": 0}, "structure_from_the_learned_potentials": {"cell_angstrom": [10.5, 10.5, 29.0], "elements": "O Si O O O O Si O O O Si O O Si O O Si Si Si O O Si O O O Si Si O Si O O O Si O O Si Si O O Si O Si O Si O O O O Si Si O O Si O O Si O O Si O O O O O O O Si O O O Si O O O Hf O O O O O Hf O O Hf O O Hf O O O Hf O O O Hf O O O Hf O Hf O O O O O O O O O O O Hf O O Hf Hf Hf O O Hf O O Hf Hf Hf Hf Hf Hf Hf O O O Hf Hf Hf O O O O O O Hf O In Ba O Ba O O O Ba O In O O Ba O In In O O", "tags": "010010001011001101110100101100110100100110001000000100100001011101101111112212221112112212212112212111222112122222112122222121222111111121111212111111111111111111", "positions_angstrom": [[7.891, 5.193, 6.181], [9.299, 1.951, 10.431], [6.822, 0.282, 7.911], [1.609, 0.13, 7.861], [1.963, 1.31, 10.118], [0.536, 1.276, 5.74], [8.693, 3.921, 6.845], [8.406, 7.182, 7.882], [3.185, 9.912, 11.564], [0.491, 7.145, 7.774], [9.045, 4.714, 9.913], [7.832, 1.914, 9.708], [2.058, 3.404, 5.231], [9.74, 7.282, 8.821], [9.873, 6.076, 9.892], [6.98, 8.785, 9.756], [4.563, 2.6, 8.119], [3.75, 4.069, 10.66], [2.012, 6.231, 16.315], [7.591, 4.931, 10.585], [5.439, 8.671, 7.614], [10.0, 8.694, 11.351], [3.94, 5.146, 5.092], [1.858, 6.798, 5.501], [3.13, 5.278, 9.769], [4.308, 0.776, 5.791], [6.204, 5.754, 10.593], [0.169, 7.524, 12.151], [6.03, 9.64, 8.764], [7.02, 7.79, 5.708], [5.819, 9.467, 12.069], [4.812, 1.405, 12.146], [7.302, 1.797, 8.177], [9.839, 8.601, 9.72], [4.41, 7.724, 5.346], [0.564, 7.515, 6.178], [6.967, 8.567, 11.358], [9.622, 7.086, 5.55], [4.414, 2.258, 5.042], [1.864, 0.392, 11.468], [9.076, 1.36, 11.874], [1.221, 1.483, 8.664], [6.127, 2.892, 8.217], [3.434, 6.524, 5.828], [5.189, 4.683, 11.308], [3.928, 3.719, 7.165], [5.436, 10.142, 5.434], [4.317, 1.161, 7.382], [8.194, 6.815, 6.302], [3.628, 3.622, 5.576], [8.135, 2.38, 6.893], [1.643, 6.36, 18.008], [0.884, 2.815, 6.16], [3.536, 6.479, 7.438], [10.176, 1.437, 9.154], [1.424, 10.497, 6.239], [8.848, 4.271, 8.406], [2.868, 0.084, 5.503], [5.616, 8.594, 5.997], [9.749, 3.524, 10.717], [0.703, 9.109, 5.921], [6.489, 7.006, 11.623], [2.854, 3.868, 11.96], [5.065, 10.484, 9.783], [10.112, 3.799, 6.072], [4.024, 2.836, 9.634], [3.934, 6.533, 9.002], [1.507, 2.741, 7.676], [5.56, 6.123, 9.17], [0.506, 9.992, 11.526], [4.716, 10.491, 11.383], [3.605, 7.786, 9.885], [0.779, 1.222, 17.872], [6.624, 1.18, 20.339], [10.113, 0.684, 22.428], [8.366, 10.068, 22.142], [10.112, 0.716, 20.267], [6.614, 9.746, 23.953], [8.364, 7.344, 21.949], [8.361, 2.095, 21.942], [9.668, 4.815, 18.833], [6.642, 1.219, 15.475], [0.832, 6.134, 15.255], [4.862, 8.599, 23.531], [2.868, 4.821, 16.548], [10.388, 4.241, 17.144], [1.362, 8.6, 23.534], [1.362, 4.822, 22.144], [9.056, 10.124, 16.175], [4.862, 10.069, 22.139], [8.362, 3.346, 23.528], [7.89, 3.745, 19.15], [8.363, 4.82, 22.142], [3.119, 1.021, 20.234], [8.185, 7.772, 19.698], [3.114, 2.053, 23.898], [3.117, 7.304, 23.906], [4.868, 6.367, 18.273], [6.613, 5.933, 22.433], [5.41, 1.406, 17.865], [7.007, 10.431, 17.02], [0.479, 2.9, 14.829], [4.86, 4.821, 22.143], [6.609, 7.305, 23.901], [6.612, 2.054, 23.896], [3.017, 6.114, 20.287], [3.294, 1.987, 15.647], [4.859, 7.346, 21.946], [10.072, 8.647, 19.653], [4.86, 2.095, 21.942], [10.109, 2.052, 23.901], [1.362, 10.07, 22.141], [3.112, 0.684, 22.427], [1.359, 7.348, 21.952], [8.45, 8.919, 11.924], [8.492, 1.961, 19.862], [8.364, 8.598, 23.532], [3.284, 5.01, 18.632], [3.111, 9.746, 23.954], [1.359, 2.097, 21.944], [4.861, 3.346, 23.528], [10.114, 9.745, 23.957], [10.11, 7.303, 23.91], [1.332, 7.67, 19.601], [10.112, 5.936, 22.436], [1.275, 1.869, 19.741], [1.361, 3.348, 23.53], [6.614, 0.682, 22.426], [3.111, 5.936, 22.435], [5.247, 2.49, 16.032], [10.3, 6.158, 20.187], [5.057, 3.492, 14.257], [1.28, 9.004, 17.804], [6.47, 5.036, 18.559], [4.93, 7.623, 19.934], [4.874, 1.894, 19.719], [6.612, 4.494, 23.956], [6.467, 8.762, 20.035], [10.249, 3.234, 19.915], [8.182, 6.191, 18.288], [8.109, 8.95, 18.102], [10.112, 4.493, 23.958], [9.96, 10.04, 17.936], [3.11, 4.494, 23.958], [3.366, 2.47, 13.436], [2.475, 7.005, 11.995], [5.99, 4.207, 16.807], [7.017, 2.864, 12.642], [4.9, 3.874, 19.378], [8.034, 4.78, 14.358], [6.558, 6.175, 20.322], [10.087, 0.605, 14.055], [3.066, 7.4, 15.918], [9.892, 4.647, 15.065], [1.833, 1.228, 12.838], [2.341, 3.252, 18.7], [5.911, 5.896, 14.876], [5.327, 9.296, 16.942], [3.345, 8.962, 17.269], [1.557, 2.841, 16.586], [8.341, 1.024, 18.172], [3.24, 8.59, 19.423]]}, "structure_after_r2SCAN": {"cell_angstrom": [10.5, 10.5, 29.0], "elements": "O Si O O O O Si O O O Si O O Si O O Si Si Si O O Si O O O Si Si O Si O O O Si O O Si Si O O Si O Si O Si O O O O Si Si O O Si O O Si O O Si O O O O O O O Si O O O Si O O O Hf O O O O O Hf O O Hf O O Hf O O O Hf O O O Hf O O O Hf O Hf O O O O O O O O O O O Hf O O Hf Hf Hf O O Hf O O Hf Hf Hf Hf Hf Hf Hf O O O Hf Hf Hf O O O O O O Hf O In Ba O Ba O O O Ba O In O O Ba O In In O O", "tags": "010010001011001101110100101100110100100110001000000100100001011101101111112212221112112212212112212111222112122222112122222121222111111121111212111111111111111111", "positions_angstrom": [[7.891, 5.193, 6.181], [9.333, 1.923, 10.348], [6.822, 0.282, 7.911], [1.609, 0.13, 7.861], [1.872, 1.273, 10.156], [0.536, 1.276, 5.74], [8.693, 3.921, 6.845], [8.406, 7.182, 7.882], [3.144, 9.82, 11.507], [0.491, 7.145, 7.774], [9.086, 4.693, 9.91], [7.83, 1.932, 9.702], [2.058, 3.404, 5.231], [9.74, 7.282, 8.821], [9.902, 6.055, 9.869], [6.991, 8.785, 9.743], [4.563, 2.6, 8.119], [3.736, 4.074, 10.609], [2.298, 6.481, 16.065], [7.629, 4.9, 10.585], [5.439, 8.671, 7.614], [9.972, 8.61, 11.411], [3.94, 5.146, 5.092], [1.858, 6.798, 5.501], [3.154, 5.287, 9.715], [4.308, 0.776, 5.791], [6.228, 5.695, 10.516], [0.116, 7.379, 12.142], [6.03, 9.64, 8.764], [7.02, 7.79, 5.708], [5.784, 9.416, 12.047], [4.715, 1.34, 12.131], [7.302, 1.797, 8.177], [9.815, 8.574, 9.765], [4.41, 7.724, 5.346], [0.564, 7.515, 6.178], [6.94, 8.529, 11.332], [9.622, 7.086, 5.55], [4.414, 2.258, 5.042], [1.833, 0.31, 11.487], [9.132, 1.246, 11.749], [1.221, 1.483, 8.664], [6.127, 2.892, 8.217], [3.434, 6.524, 5.828], [5.21, 4.63, 11.22], [3.928, 3.719, 7.165], [5.436, 10.142, 5.434], [4.317, 1.161, 7.382], [8.194, 6.815, 6.302], [3.628, 3.622, 5.576], [8.135, 2.38, 6.893], [1.815, 6.529, 17.734], [0.884, 2.815, 6.16], [3.536, 6.479, 7.438], [10.146, 1.428, 9.039], [1.424, 10.497, 6.239], [8.848, 4.271, 8.406], [2.868, 0.084, 5.503], [5.616, 8.594, 5.997], [9.798, 3.481, 10.678], [0.703, 9.109, 5.921], [6.47, 6.953, 11.563], [2.831, 3.921, 11.901], [5.063, 10.479, 9.779], [10.112, 3.799, 6.072], [3.982, 2.805, 9.619], [3.997, 6.522, 8.977], [1.507, 2.741, 7.676], [5.617, 6.053, 9.08], [0.503, 9.88, 11.619], [4.66, 10.434, 11.366], [3.77, 7.761, 9.904], [1.07, 1.447, 17.591], [6.919, 1.465, 20.042], [10.4, 0.933, 22.118], [8.653, 10.317, 21.831], [10.394, 0.977, 19.962], [6.901, 9.995, 23.642], [8.651, 7.593, 21.639], [8.648, 2.344, 21.631], [10.012, 5.067, 18.436], [6.937, 1.37, 15.181], [1.188, 6.372, 14.92], [5.15, 8.848, 23.22], [3.177, 5.086, 16.299], [10.662, 4.361, 16.734], [1.649, 8.849, 23.223], [1.649, 5.071, 21.833], [9.34, 10.288, 15.949], [5.149, 10.318, 21.828], [8.649, 3.594, 23.217], [8.237, 4.017, 18.789], [8.65, 5.068, 21.831], [3.415, 1.253, 19.94], [8.499, 7.955, 19.432], [3.401, 2.302, 23.587], [3.404, 7.553, 23.596], [5.177, 6.595, 17.978], [6.9, 6.182, 22.122], [5.767, 1.626, 17.612], [7.294, 10.632, 16.793], [1.281, 3.266, 14.436], [5.148, 5.07, 21.832], [6.896, 7.554, 23.59], [6.899, 2.302, 23.585], [3.289, 6.347, 19.981], [3.604, 2.048, 15.601], [5.146, 7.595, 21.636], [10.359, 8.884, 19.43], [5.148, 2.344, 21.631], [10.396, 2.301, 23.59], [1.649, 10.319, 21.83], [3.399, 0.933, 22.116], [1.646, 7.597, 21.641], [8.404, 8.816, 11.961], [8.784, 2.254, 19.552], [8.651, 8.847, 23.222], [3.617, 5.259, 18.344], [3.398, 9.995, 23.643], [1.646, 2.346, 21.633], [5.148, 3.594, 23.217], [10.401, 9.994, 23.646], [10.397, 7.552, 23.599], [1.615, 7.894, 19.332], [10.399, 6.184, 22.125], [1.572, 2.104, 19.452], [1.648, 3.597, 23.219], [6.902, 0.931, 22.115], [3.398, 6.185, 22.124], [5.556, 2.66, 15.769], [10.53, 6.392, 19.888], [5.182, 3.587, 14.024], [1.553, 9.228, 17.595], [6.798, 5.288, 18.191], [5.25, 7.879, 19.619], [5.162, 2.154, 19.424], [6.899, 4.743, 23.645], [6.792, 8.984, 19.808], [10.571, 3.497, 19.549], [8.51, 6.434, 17.929], [8.396, 9.177, 17.878], [10.399, 4.742, 23.647], [10.233, 10.255, 17.724], [3.398, 4.743, 23.647], [3.252, 2.595, 13.445], [2.493, 7.009, 12.006], [6.342, 4.406, 16.463], [6.944, 2.616, 12.378], [5.238, 4.12, 19.045], [8.508, 4.546, 13.981], [6.875, 6.401, 19.997], [10.11, 1.142, 14.024], [3.296, 7.699, 15.73], [10.373, 4.825, 14.618], [1.876, 1.147, 12.844], [2.696, 3.478, 18.456], [6.471, 5.87, 14.325], [5.605, 9.518, 16.84], [3.603, 9.276, 17.03], [1.919, 3.067, 16.4], [8.637, 1.264, 17.896], [3.522, 8.814, 19.178]]}, "run_times": ["melt and quench of 2 cells with the learned potential PET-MAD, 64 runs (162 atoms): 2,210 to 11,181 s each on 4 vCPUs (AMD EPYC, Intel Xeon).", "r²SCAN relaxation, 127 runs (162 atoms): 112 to 1,257 s each on 16 vCPUs (AMD EPYC, Intel Xeon).", "HSE06 single point, 4 runs (162 atoms): 539 to 985 s each on 16 vCPUs (AMD EPYC, Intel Xeon)."]}